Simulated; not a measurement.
{"formula": "La2Pt4Sn3Sb", "space_group": "P-4m2", "property": "Bader charges", "method": {"name": "r²SCAN, with Bader's analysis of the density", "program": "our DFT code", "known_error": "In our tests on over 100 crystals, our DFT code's and VASP's mean charges of an element differed by 0.01 e in the median, and by about 0.3 e at most, in perchlorates, where our DFT code's match a calculation with all the electrons."}, "notes": ["Sites are numbered by element in the order of the structure's list, and are given only where an element's atoms differ by 0.05 e or more.", "A Bader charge is not an oxidation state: in a salt it's usually smaller, and in an alloy it also counts how the atoms share the space.", "Our own script averages the atoms' charges, and gives any maximum of the density on a bond between two like atoms of a non-metal or metalloid to those atoms.", "Electrons between the atoms, as in an electride, count as an atom's unless the density has a maximum there.", "The values leave out spin–orbit coupling."], "structure": {"cell": {"a": 4.686, "c": 10.424}, "sites": [["La", "2g", 0, 0.5, 0.2405], ["Pt", "1a", 0, 0, 0], ["Pt", "1b", 0.5, 0.5, 0], ["Pt", "2g", 0, 0.5, 0.6236], ["Sn", "1c", 0.5, 0.5, 0.5], ["Sn", "2g", 0, 0.5, 0.8749], ["Sb", "1d", 0, 0, 0.5]], "relaxed_in": "r²SCAN", "starting_structure": "a calculated one from the Alexandria database"}, "values": {"mean_charges_e": {"La": 1.65, "Pt": -1.28, "Sn": 0.51, "Sb": 0.3}, "charges_of_unlike_sites_e": {"Pt1": -1.18, "Pt2": -1.17, "Pt3": -1.39}, "mean_basin_volumes_Å3": {"La": 23.0, "Pt": 25.3, "Sn": 19.8, "Sb": 22.0}}, "ground_state": {"method": "r²SCAN", "program": "our DFT code", "energy_above_hull_meV_per_atom": 57, "magnetic_order": "none"}, "run_times": {"this_property": ["Our DFT code, r²SCAN single point with Bader charges (10 atoms, 384 k-points): 47 s on 4 vCPUs (AMD EPYC)."]}}